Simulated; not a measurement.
{"formula": "Ba5P2O2", "space_group": "Ima2", "property": "orbital make-up of the electronic states", "method": {"name": "r²SCAN+rVV10, with Löwdin's projections of the states", "program": "our DFT code", "known_error": "In our tests on 61 crystals, our DFT code and VASP agreed within 0.05 eV on a centre and 1 point on a share nine times in ten, but another choice of orbitals often changes a share by 10 to 60% of itself, and typically moves a centre by 0.1 eV, or by 0.3 for an early metal's d and 0.7 for a metal's p."}, "notes": ["Our DFT code projects the states on free atoms' orbitals, made orthogonal by Löwdin's method, and our own script averages over energy, so counts and shares are approximate.", "A shell's centre is the mean energy of the middle 80% of its filled states, over all its element's atoms, and its marks are the means around their 10% and 90% points. Its count includes its share of the bonds, so a formally empty shell has one too.", "What a shell has below the lowest energy that is counted, as in the 2s bands of N, O and F, is left out, so its count can be short.", "Energies are from the valence-band top, and states are counted down to −12 eV, or −17 for Ba 5p. A shell may have gaps between its marks, so its centre is a mean and needn't be a level. Weight in a distant band can pull a mark far out, and the centre too.", "The shares of the highest filled and the lowest empty state are means over any states that are degenerate with them. Those within 0.3 eV can differ, since a flatter band nearby can outweigh that state.", "The rest of the states lies in shells that aren't named, such as most elements' outer s, or in no orbital, as between the atoms. At the lowest empty state it is so large that the named shells are a poor description. Most metals' empty p shells aren't projected on, so their neighbours' counts and shares take in part of that weight.", "The empty d shell of Ba is projected on for the shares, and not for the counts.", "The d shell of Ba is wide enough to take in part of the neighbours' states, so its weight in the filled states can be too high.", "These states are calculated without spin–orbit coupling, which would split Ba 5p.", "The remaining notes are on the crystal's structure and ground state.", "The gap in r²SCAN+rVV10 is typically 20 to 30% too narrow, by our tests."], "values": {"filled_shells": {"Ba 5p": {"electrons_per_atom": 5.9, "centre_eV": -12.7, "lower_mark_eV": -13.3, "upper_mark_eV": -11.9}, "P 3p": {"electrons_per_atom": 4.8, "centre_eV": -0.69, "lower_mark_eV": -1.2, "upper_mark_eV": -0.2}, "O 2p": {"electrons_per_atom": 5.3, "centre_eV": -2.47, "lower_mark_eV": -3.0, "upper_mark_eV": -1.8}}, "shares_within_0.3_eV_of_the_valence_band_top_percent": {"P 3p": 76, "Ba 5d": 16, "O 2p": 1, "the rest": 7}, "shares_within_0.3_eV_of_the_conduction_band_bottom_percent": {"Ba 5d": 54, "P 3p": 6, "O 2p": 1, "the rest": 39}, "shares_of_the_highest_filled_state_percent": {"P 3p": 78, "Ba 5d": 14, "O 2p": 2, "the rest": 5}, "shares_of_the_lowest_empty_state_percent": {"Ba 5d": 40, "P 3p": 3, "the rest": 56}}, "structure": {"cell": {"a": 20.496, "b": 7.504, "c": 7.192}, "sites": [["Ba", "4b", 0.25, 0.1206, 0], ["Ba", "8c", 0.0138, 0.2443, 0.1445], ["Ba", "8c", 0.1409, 0.5624, 0.9267], ["P", "8c", 0.1085, 0.5199, 0.3866], ["O", "4a", 0, 0, 0.4008], ["O", "4b", 0.25, 0.0676, 0.3553]], "relaxed_in": "r²SCAN+rVV10", "starting_structure": "a calculated one from the Alexandria database"}, "ground_state": {"method": "r²SCAN+rVV10", "program": "our DFT code", "energy_above_hull_meV_per_atom": 20, "magnetic_order": "none"}, "notes_on_the_results": {"notes": ["The highest energy at which Ba 5p holds most of the states is −11.77 eV, and the next band begins 3.40 eV above that."]}, "run_times": {"this_property": ["Our DFT code, r²SCAN+rVV10 single point with density of states, 2 runs (18 atoms, 4×4×4 k-mesh, 8×8×8 k-mesh for the density of states): 96 s to 1.8 min each on 16 vCPUs (AMD EPYC).", "Of these, the runs added for the analysis of the shells (methods run: r²SCAN+rVV10) used 26 vCPU-minutes.", "Of these, the runs added for the analysis of the band edges (methods run: r²SCAN+rVV10) used 29 vCPU-minutes.", "A calculation may also rest on runs that weren't added for it."]}}